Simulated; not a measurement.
{"formula": "Si", "space_group": "Fd-3m", "property": "an insulator's quasiparticle gap, as photoemission measures it", "method": {"name": "G₀W₀, starting from the crystal as relaxed in r²SCAN", "program": "dft", "settings": {"start": "r²SCAN"}, "as_run": ["G₀W₀ from r²SCAN, by the DFT code, on the structure that r²SCAN relaxed in the DFT code, with the screening's full dependence on frequency and without spin–orbit coupling or phonons."], "by_quantity": ["band gap, least direct gap: G₀W₀ from r²SCAN"], "in_general": "One step of many-body perturbation theory corrects a starting functional's band edges for screened exchange and correlation. Excitons, phonons and spin–orbit coupling, which usually lower absorption edges, are left out. Started from r²SCAN it averaged 0.1 eV above 24 simple solids' measured gaps, and started from HSE06 0.3, scattering by 0.2. From r²SCAN, shallow filled d levels left gaps too narrow, by 1.4 eV in CuCl and 0.5 in ZnO, probably partly because our basis is incomplete. The DFT code calculates the quasiparticle levels. Our own scripts extrapolate them in plane waves and k-points, interpolate the corrections onto the crystal's denser bands, and for heavy atoms may estimate spin–orbit coupling from its effect in r²SCAN."}, "notes": ["G₀W₀ from r²SCAN, by the DFT code, on the structure that r²SCAN relaxed in the DFT code, with the screening's full dependence on frequency and without spin–orbit coupling or phonons."], "caution": "Some of these results are doubtful; see the notes after them.", "values": {"band_gap_by_G₀W₀_from_r²SCAN_in_eV": 1.33, "least_direct_gap_by_G₀W₀_from_r²SCAN_in_eV": 3.39, "excess_of_the_least_direct_gap_over_the_band_gap_by_G₀W₀_from_r²SCAN_in_eV": 2.07}, "structure": {"origin_choice": 2, "cell": {"a": 5.444}, "sites": [["Si", "8a", 0.125, 0.125, 0.125]], "relaxed_in": "r²SCAN", "starting_structure": "a measured one from the Crystallography Open Database"}, "notes_on_the_results": {"notes": ["Band gap by G₀W₀: 1.33 eV, indirect, from Γ to a point near k = (0.86, 0, 0). The least direct gap is 3.39 eV, at Γ. Here k is in the reciprocal axes of the conventional cell.", "In r²SCAN, G₀W₀'s two edge states lie 0.77 eV apart. With bare exact exchange in place of r²SCAN's exchange and correlation they would lie 5.6 eV apart, so screening takes back 4.2 eV. The quasiparticles' weights Z are 0.77 at the top and 0.79 at the bottom.", "Convergence: 512 k-points, with the screening and the empty bands cut off at 100 eV, give an unconverged 1.13 eV. Extrapolating the mesh, from 128 and 512 points, changes that by +0.01 eV. Extrapolating the basis, by runs with harder PAW files and cutoffs of up to 600 eV on a coarser mesh, changes it by +0.19 eV. An edge lies between the mesh's points, where the correction is interpolated. The numerical error is about ±0.06 eV, mostly from the basis."], "on_the_method": {"caveats": ["An edge lies between the mesh's points, where the correction is interpolated. The numerical error is about ±0.06 eV, mostly from the basis."], "uncertainty_of_the_calculation": {"band gap": "0.06 eV"}}}, "run_times": {"this_calculation": ["G₀W₀@r²SCAN quasiparticle energies with their ground state, 6 runs (2 atoms): from 1 s (2×2×2 k-mesh, 96 bands, 100 eV screening cutoff) to 62 s (2×2×2 k-mesh, 1,350 bands, 600 eV screening cutoff) on 4 vCPUs (Intel Xeon), summing to 2.4 min.", "r²SCAN single point with band energies (2 atoms, 8×8×8 k-mesh, bands at 24 k-points): 1 s on 4 vCPUs (Intel Xeon).", "Together these used 9.8 vCPU-minutes."]}}